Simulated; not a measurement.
{"formula": "Ir3Ge7", "space_group": "Im-3m", "property": "surface energy and work function", "of": {"face": "(1 1 0)", "termination": "half a plane of Ge, with IrGe at 1.00 Å beneath it as cut"}, "method": {"name": "r²SCAN on a slab", "program": "dft", "known_error": "In our r²SCAN tests, work functions were 0.2 eV too low on average and up to 0.7 (37 faces of 16 crystals), and five elements' mean surface energies within 21% of measurement; compounds' are untested."}, "notes": ["The surface stress is rough: in our test on one face of a metal, it went from 0.8 to 1.9 N/m with the mesh and the thickness.", "The cut leaves half of one plane on each side, and a face that ends in a whole plane can have very different values.", "The cut breaks 14.9 Ir–Ge (2.58 Å), 3.7 Ge–Ge (2.49 Å) and 3.7 Ir–Ir (2.79 Å) bonds per nm², for the two new faces together.", "The slab is bare and stoichiometric. A learned potential (PET-OMat) chose its cut and starting positions, from which r²SCAN relaxed it. A reconstruction may have been missed, and no other thickness was tried.", "The values leave out spin–orbit coupling."], "structure": {"cell": {"a": 8.704}, "sites": [["Ir", "12e", 0.3398, 0, 0], ["Ge", "12d", 0.25, 0, 0.5], ["Ge", "16f", 0.1673, 0.1673, 0.1673]], "relaxed_in": "r²SCAN", "starting_structure": "a calculated one from the Materials Project", "slab": {"atoms": 40, "thickness_A": 12.3, "surface_cell": {"a": 7.54, "b": 7.54, "gamma": 109.5}}}, "values": {"surface_energy_J_per_m2": 1.16, "work_function_eV": 4.46, "tensile_surface_stress_averaged_over_directions_N_per_m": 1.0, "outer_atoms_move_out_from_slab_middle_A": {"Ge": -0.14}}, "ground_state": {"method": "r²SCAN", "program": "dft", "energy_above_hull_meV_per_atom": 10, "magnetic_order": "none"}, "notes_on_the_results": {"notes": ["Another cut of this face gives 1.25 J/m², as the mean of its two sides.", "The remaining notes are on the crystal's structure and ground state.", "Spin–orbit coupling takes the ground state's density of states at the Fermi level from 0.07 to 0.13 per eV per atom."]}, "run_times": {"this_property": ["The learned potential PET-OMat, first guess at the structure, which DFT may not use (20 atoms): 8 s on 4 vCPUs (AMD EPYC).", "The learned potential PET-OMat, screening and relaxations of candidate slabs, 4 runs (at most 112 atoms): from 60 s (1 face) to 4.5 min (7 faces) on 16 vCPUs (AMD EPYC), summing to 8.1 min.", "r²SCAN relaxation in a fixed cell, 6 runs (cell with vacuum): from 43 s (40 atoms, 25 k-points, 8 steps) to 3.2 min (60 atoms, 15 k-points, 10 steps) on 16 vCPUs (AMD EPYC), summing to 11 min.", "r²SCAN single point, 9 runs: from 35 s (40 atoms, 64 k-points, cell with vacuum) to 2.7 min (20 atoms, 760 k-points) on 16 vCPUs, summing to 15 min.", "Together these used 8.9 vCPU-hours.", "These runs were for 6 cuts of its faces together."]}}